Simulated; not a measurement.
{"formula": "LaV2Ir2", "space_group": "I4/mmm", "property": "electric field gradients and quadrupole couplings", "method": {"name": "r²SCAN", "program": "dft", "known_error": "These runs use the DFT code's usual PAW data, as the ground state did."}, "notes": ["The gradients are for atoms at rest. Vzz is the tensor's principal value of largest size. A coupling is the size of eQVzz/h, for the isotope's tabulated quadrupole moment Q (Stone, IAEA, INDC(NDS)-0833, 2021).", "Spin–orbit coupling is left out, which can move the gradients at and beside Ir. In our tests it moved some heavy elements' by next to nothing, and Bi's in Bi₂Se₃ by over half.", "The gradients are those of the magnetic state, whose order, uneven filling of the orbitals or slight distortion can give a site a gradient or an asymmetry that the structure's symmetry forbids. Where it makes a site's atoms differ, the largest is given. An NQR line leaves out the hyperfine field of that order, which would split it."], "caution": "Some of these results are doubtful; see the notes after them.", "structure": {"cell": {"a": 4.262, "c": 10.434}, "sites": [["La", "2a", 0, 0, 0], ["V", "4d", 0, 0.5, 0.25], ["Ir", "4e", 0, 0, 0.3688]], "relaxed_in": "r²SCAN", "starting_structure": "a calculated one from the Alexandria database"}, "values": {"sites": {"La": {"Vzz_1e21_V_per_m2": 3.35, "asymmetry": 0.0, "isotope": "139La", "quadrupole_coupling_size_MHz": 16.7, "highest_NQR_line_MHz": 3.58}, "V": {"Vzz_1e21_V_per_m2": 1.58, "asymmetry": 0.0, "isotope": "51V", "quadrupole_coupling_size_MHz": 1.98, "highest_NQR_line_MHz": 0.424}, "Ir": {"Vzz_1e21_V_per_m2": -22.7, "asymmetry": 0.0, "Vzz_axis": "along c (towards a neighbouring Ir)", "isotope": "191Ir", "quadrupole_coupling_size_MHz": 448, "highest_NQR_line_MHz": 224}}}, "ground_state": {"method": "r²SCAN", "program": "dft", "energy_above_hull_meV_per_atom": 67, "magnetic_order": "antiferromagnetic"}, "notes_on_the_results": {"notes": ["By Löwdin's projections in the DFT code, Ir's d orbitals hold 7.94 electrons, and dxy + dx²−y² − (dxz + dyz)/2 − dz² is −0.01, with z along the axis of Vzz. These counts move charge from anions to cations, so they compare only between sites with like neighbours, and to about 0.03 electron. A positive imbalance makes Vzz more positive, but uneven p orbitals, which aren't counted, often outweigh it.", "The gradient at Ir is less sure than the known error says.", "At La and V, a coarser mesh of k-points may change the gradient by up to a quarter, or by 0.04 × 10²¹ V/m² where it is small.", "The remaining notes are on the crystal's structure and ground state.", "Only some starts reach its moments, and DFT often gives such a metal moments that the real one lacks, so this one's may not be real."]}, "run_times": {"this_property": ["r²SCAN single point with electric field gradients (10 atoms, 2,250 k-points, spin-polarised): 74 s on 16 vCPUs (Intel Xeon).", "r²SCAN single point with electric field gradients on a coarser k-mesh as a check (10 atoms, 968 k-points, spin-polarised): 2.5 min on 4 vCPUs (Intel Xeon).", "r²SCAN single point (10 atoms, 486 k-points, spin-polarised): 16 s on 16 vCPUs (AMD EPYC).", "Together these used 34 vCPU-minutes."]}}